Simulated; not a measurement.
{"formula": "Sr2MoO4", "space_group": "Immm", "property": "core-level binding energy in X-ray photoemission", "of": {"line": "Sr 3d5/2"}, "method": {"name": "HSE06 without the valence electrons' spin–orbit coupling, with a core electron lifted to the Fermi level on one atom in a supercell of 42 atoms, and the valence electrons relaxed (ΔSCF)", "program": "dft", "known_error": "In our tests without moments, this calculation in HSE06 put 15 measured lines of elements past Ti too low by 0.4 to 2.8 eV, so only differences between one element's crystals should be set against measurements."}, "notes": ["The spins were started in the crystal's antiferromagnetic order, but without its U.", "The energies are the calculation's own, with no measured line to set their scale. In the supercell, the DFT code's search for a lower state of the electrons was off. Satellites, vibrations and surfaces are left out.", "The remaining notes are on the crystal's structure and ground state.", "r²SCAN+U can choose the wrong magnetic order, or give one to a crystal that really has none.", "With a U, an order of the d orbitals can distort a crystal far more than it really does."], "caution": "Some of these results are doubtful; see the notes after them.", "structure": {"cell": {"a": 3.89, "b": 4.021, "c": 12.801}, "sites": [["Sr", "4i", 0, 0, 0.352], ["Mo", "2a", 0, 0, 0], ["O", "2b", 0, 0.5, 0.5], ["O", "2d", 0.5, 0, 0.5], ["O", "4i", 0, 0, 0.1632]], "relaxed_in": "r²SCAN+U (U = 2.7 eV on Mo)", "starting_structure": "a calculated one from the Materials Project"}, "values": {"binding_energy_from_the_fermi_level_eV": 132.4, "counted_from": "the Fermi level"}, "ground_state": {"method": "r²SCAN+U", "program": "dft", "energy_above_hull_meV_per_atom": 6, "magnetic_order": "antiferromagnetic", "kind_of_order_is_decided_in_this_method": false}, "notes_on_the_results": {"notes": ["The crystal has few states at the Fermi level, so the lifted electron may raise that level in the supercell, and the energy with it. In r²SCAN such crystals' lines lay up to 0.8 eV above those with the electron taken out.", "A magnetic oxide or halide that has no gap here may be a false metal, whose orbitals can rearrange throughout the supercell once the hole lowers the symmetry, and so make the hole too cheap. A cell of 14 atoms gives the same cost within 0.3 eV, which shows no sign of such a rearrangement. It doesn't tell whether the real crystal has a gap.", "The remaining notes are on the crystal's structure and ground state.", "The crystal's relaxation began in space group I4/mmm with 7 atoms in the primitive cell, and didn't keep that symmetry.", "The magnetic order is undecided, since the states that were compared may fill their orbitals differently.", "Against the structure on which the magnetic orders were first compared, the lowest one's relaxation strains the crystal by up to 1.7%.", "The crystal comes out as a metal with its U, which suits insulators: a U favours moments, and an order of charges or orbitals that would open a gap can be missed."]}, "run_times": {"this_property": ["HSE06 single point (14 atoms, 135 k-points, spin-polarised): 13 min on 16 vCPUs (AMD EPYC).", "HSE06 ΔSCF core-level binding energy from a ground state and a core-hole run (42 atoms, 45 k-points, spin-polarised): 37 min on 32 vCPUs (AMD EPYC).", "HSE06 ΔSCF core-level binding energy from a ground state and a core-hole run (14 atoms, 120 k-points, spin-polarised): 5.6 h on 16 vCPUs (AMD EPYC).", "r²SCAN+U single point, 2 runs (14 atoms, spin-polarised): 8 s (135 k-points) and 9 s (120 k-points) on 16 vCPUs (AMD EPYC).", "r²SCAN single point (14 atoms, 135 k-points, spin-polarised): 16 s on 16 vCPUs (AMD EPYC).", "r²SCAN ΔSCF core-level binding energy from a ground state and a core-hole run (42 atoms, 45 k-points, spin-polarised): 3.6 min on 16 vCPUs (AMD EPYC).", "Together these used 113 vCPU-hours."]}}